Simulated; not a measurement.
{"formula": "Na14Mg2O9", "space_group": "P-3", "property": "effective masses", "method": {"name": "r²SCAN without spin–orbit coupling or phonons, as the bare bands' conductivity masses, averaged over each edge's carriers at 300 K", "program": "The DFT code and BoltzTraP2 26.3.1", "known_error": "We have no test on bands as narrow as its holes', whose masses depend strongly on the functional, and whose real carriers often hop as small polarons, while in our tests the electrons' masses of 12 semiconductors were 8% off HSE06's."}, "notes": ["A carrier's mass is the harmonic mean over directions.", "The distance to the next band is the least at one k-point, among the states within 0.1 eV of the edge.", "A density-of-states mass gives the effective density of states at 300 K, and can lie under the conductivity mass where a band isn't parabolic.", "Values are capped at 50 mₑ. A heavier mass is only rough, and the interpolation's noise can make it far too light.", "The remaining notes are on the crystal's structure and ground state.", "The gap in r²SCAN is typically 20 to 30% too narrow, by our tests."], "values": {"electron_mass_mₑ": 0.39, "electron_masses_by_direction_mₑ": {"in the ab plane": 0.39, "along c": 0.4}, "electron_density_of_states_mass_mₑ": 0.39, "effective_density_of_conduction_states_at_300_K_per_cm3": 6e+18, "conduction_bottom_at": "Γ", "distance_to_the_next_conduction_band_eV": 1.83, "hole_mass_mₑ": 30, "hole_masses_by_direction_mₑ": {"in the ab plane": 23, "along c": "over 50"}, "hole_density_of_states_mass_mₑ": 23, "effective_density_of_valence_states_at_300_K_per_cm3": 2.7e+21, "valence_top_at": "A", "distance_to_the_next_valence_band_eV": 0.0}, "structure": {"cell": {"a": 6.566, "c": 9.259}, "sites": [["Na", "2c", 0, 0, 0.2517], ["Na", "6g", 0.0412, 0.3614, 0.0908], ["Na", "6g", 0.0696, 0.6927, 0.4088], ["Mg", "2d", "1/3", "2/3", 0.7377], ["O", "1a", 0, 0, 0], ["O", "2d", "1/3", "2/3", 0.9542], ["O", "6g", 0.0607, 0.6954, 0.6642]], "relaxed_in": "r²SCAN", "starting_structure": "a calculated one from the Alexandria database"}, "ground_state": {"method": "r²SCAN", "program": "dft", "energy_above_hull_meV_per_atom": 3, "magnetic_order": "none"}, "notes_on_the_results": {"notes": ["Holes, whose edge lies at A: 23.4 mₑ in the ab plane and 73 along c, with a harmonic mean of 30.2. Their density-of-states mass, with all bands and valleys, is 22.8 mₑ. Two bands meet at the edge, to within 5 meV."]}, "run_times": {"this_property": ["r²SCAN single point with band energies, 5 runs (25 atoms, 24 k-points): from 6 s (bands at 38 k-points) to 42 s (bands at 320 k-points) on 16 vCPUs (Intel Xeon), summing to 1.9 min.", "r²SCAN single point with band energies (25 atoms, 24 k-points, bands at 19 k-points): 16 s on 4 vCPUs (Intel Xeon).", "BoltzTraP2, band interpolation and Boltzmann transport (25 atoms, 13 bands, 268 irreducible k-points): 16 s on 4 vCPUs (Intel Xeon).", "Together these used 33 vCPU-minutes."]}}